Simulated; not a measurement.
{"formula": "SbO2F", "space_group": "Cc", "property": "point defect", "of": {"defect": "interstitial H"}, "method": {"name": "r²SCAN supercell at one k-point, searched from several starting structures in PBEsol, corrected for its size, and set against HSE06's band edges", "program": "VASP 6.6.1, with our DFT code for the band edges and the permittivity, and pydefect 0.10.1 for the correction"}, "notes": ["Charges from +1 to −1 were calculated, in a supercell of 64 atoms whose images lie 10.1 Å apart. There, at one mean-value k-point, away from Γ, VASP relaxed ten defect structures with PBEsol, and then, with r²SCAN, the best at each charge that the defect held. A relaxation stops, often at its first step in the second functional, once it is predicted to gain under 4 meV more in the first or 8 meV in the second, and that gain is counted. One that runs out of steps may have up to 50 meV left. The size correction (after Kumagai and Oba) uses a static permittivity of 8.8 to 14.1 by axis.", "Only its likeliest places were calculated, so a lower one may have been missed. Only the nearest neighbours are listed, so longer bonds may be left out. HSE06 often makes so wide a gap too narrow, by a few tenths of an eV or, in the widest, by over 2 eV, so levels may lie further from one edge or both than is given, and one just inside the true gap may be missed. The edges' error also passes into the formation energies of charged states, and of those with a shallow or localised carrier.", "The remaining notes are on the crystal's structure and ground state.", "The gap in r²SCAN is typically 20 to 30% too narrow, by our tests."], "caution": "Some of these results are doubtful; see the notes after them.", "values": {"host_band_gap_eV": 3.23, "stable_charges": [1, 0], "further_charges_may_be_stable": true, "transition_levels": [{"charges": "+1/0", "above_valence_band_eV": null, "below_conduction_band_eV": null}], "formation_energy_with_fermi_level_at_valence_band_top_eV": {"+1": -1.88, "0": null}, "formation_energy_with_fermi_level_in_mid_gap_eV": -0.27, "growth_for_these_energies": {"chemical_potentials_from_elements_at_0_K_eV": {"H": -1.73}, "in_equilibrium_with": ["the phases into which the crystal would decompose, in its place", "solid Sb₂O₅", "solid SbOF₃ (structure by analogy)", "solid SbF₄ from the Materials Project", "solid (H₃O)SbF₆ from the Materials Project"]}, "unpaired_electrons": {"+1": 0, "0": 1}}, "structure": {"cell": {"a": 8.618, "b": 5.17, "c": 5.468, "beta": 124.58}, "sites": [["Sb", "4a", 0, 0.2185, 0], ["O", "4a", 0.0665, 0.0781, 0.7489], ["O", "4a", 0.2403, 0.3804, 0.2622], ["F", "4a", 0.4315, 0.0559, 0.7495]], "relaxed_in": "r²SCAN", "starting_structure": "a calculated one from the Materials Project"}, "ground_state": {"method": "r²SCAN", "program": "our DFT code", "energy_above_hull_meV_per_atom": 24, "magnetic_order": "none"}, "notes_on_the_results": {"notes": ["Aligned by the mean electrostatic potential, HSE06's valence-band top lies 0.92 eV below r²SCAN's, and its conduction-band bottom 0.24 eV above r²SCAN's, whose gap is 2.08 eV with the supercell's settings. These values leave out spin–orbit coupling, which hardly changes the ground state's gap. Unless it is said below, a deep level stays put while those edges move, so its depth changes by that edge's shift.", "It isn't known whether the defect can turn negative.", "At a charge of +1, it has 1 O at 1.00 Å. At a charge of 0 the defect has the localised electron. 29% of its orbital is on one Sb, with 23% in all on two O nearby. The Sb's 4 bonds to O, of 1.90 to 2.03 Å, lengthen by between 0.02 and 0.10 Å, and its 2 bonds to F, of 2.03 to 2.05 Å, lengthen by between 0.19 and 0.27 Å. Another bond of 2.17 Å, between one F and one Sb, shortens by 0.20 Å.", "By these energies the crystal can't form from F₂ and O₂ at 1000 K and 1 bar (−1.09 eV for F and −1.10 eV for O), so, of the growths that its competing phases allow, the one that needs the least of those gases is taken, whether or not it is the best. These energies put the crystal 7 meV per atom above its competing phases of other formulas, which is within the functional's error, so it is taken as level with them, which narrows the chemical potentials' range or fixes them. From H₂ gas at 1000 K and 1 bar, whatever else that would form, H⁺ costs −2.90 eV with the Fermi level at the valence-band top.", "These further numbers aren't settled. The distortion that traps the electron costs 1.21 eV, so that its light would peak at 1.94 eV.", "At a charge of 0 the electron is loosely trapped. In our tests such ones came out up to 1.1 eV deeper than in HSE06, so that charge's energy and levels aren't settled.", "These numbers aren't settled, and are only for information. With the Fermi level at the valence-band top, the formation energy came out at 1.27 eV at a charge of 0. A localised carrier's energy is from an orbital of the distorted cell without it, and moves with its band edge from r²SCAN to HSE06. Counted from the valence-band top, the runs put the level (+1/0) at 3.15 eV.", "Steam and hydrogen's other gaseous compounds are counted only as solids at 0 K, so in a crystal that hydrogen reduces easily the true formation energy is higher. With the Fermi level less than 1.88 eV above the valence-band top its energy is below zero, so it would form until it had pushed the Fermi level back.", "The remaining notes are on the crystal's structure and ground state.", "The crystal lies 24 meV per atom above another structure of this formula, one from our own calculations in space group P2_1/c, whose strongest bonds, judged by their lengths, form layers."], "on_the_method": {"known_error": "This sort of defect wasn't checked systematically, but donors' levels deeper than 0.1 eV were 0.4 eV from measured ones on average, and anion vacancies' 0.6 eV; formation energies were 0.5 eV off for Schottky and Frenkel pairs, nearly all in halides, and a like calculation of neutral oxygen vacancies was 0.8 eV off."}}, "run_times": {"this_property": ["Our DFT code, r²SCAN single point (8 atoms, 100 k-points): 8 s on 4 vCPUs (Intel Xeon 6975P-C).", "Our DFT code, HSE06 single point with band energies (8 atoms, 100 k-points, bands at 2 k-points): 24 s on 16 vCPUs (Intel Xeon).", "Our DFT code, r²SCAN single point with band energies (8 atoms, 196 k-points, bands at 4 k-points): 11 s on 4 vCPUs (Intel Xeon).", "Our DFT code, r²SCAN DFPT Γ-point phonons, permittivity and Born charges with their ground state (8 atoms, 144 k-points, further k-points of its own for the field's response): 36 s on 16 vCPUs (Intel Xeon).", "pydefect, finite-size charge corrections, 14 runs: 1 to 3 s each on 4 vCPUs (AMD EPYC), summing to 33 s.", "Its runs, timed or not, include those on the perfect crystal, and any on an element, but not those behind its hull of competing phases."]}}